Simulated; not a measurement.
{"formula": "SrY2Ag3", "space_group": "P4/mmm", "property": "electric field gradients and quadrupole couplings", "method": {"name": "r²SCAN", "program": "dft", "known_error": "In our tests on 74 crystals, 83 quadrupole couplings of various elements lay typically 10% from the measured ones, and within 25% four times in five, though small ones can be far off."}, "notes": ["The gradients are for atoms at rest. Vzz is the tensor's principal value of largest size. A coupling is the size of eQVzz/h, for the isotope's tabulated quadrupole moment Q (Stone, IAEA, INDC(NDS)-0833, 2021). A site's number counts its element's sites in the structure's order."], "caution": "Some of these results are doubtful; see the notes after them.", "values": {"sites": {"Sr": {"Vzz_1e21_V_per_m2": -4.14, "asymmetry": 0.0, "Vzz_axis": "along c (towards a neighbouring Y)", "isotope": "87Sr", "quadrupole_coupling_size_MHz": 30.6, "highest_NQR_line_MHz": 5.09}, "Y": {"Vzz_1e21_V_per_m2": 1.48, "asymmetry": 0.0}, "Ag1": {"Vzz_1e21_V_per_m2": -2.98, "asymmetry": 0.0}, "Ag2": {"Vzz_1e21_V_per_m2": -0.51, "asymmetry": 0.0}}}, "structure": {"cell": {"a": 3.701, "c": 11.182}, "sites": [["Sr", "1a", 0, 0, 0], ["Y", "2g", 0, 0, 0.34], ["Ag", "1d", 0.5, 0.5, 0.5], ["Ag", "2h", 0.5, 0.5, 0.1976]], "relaxed_in": "r²SCAN", "starting_structure": "a calculated one from the Alexandria database"}, "ground_state": {"method": "r²SCAN", "program": "dft", "energy_above_hull_meV_per_atom": 29, "magnetic_order": "none"}, "notes_on_the_results": {"notes": ["At Y, Ag1 and Ag2, a coarser mesh of k-points may change the gradient by up to a quarter, or by 0.04 × 10²¹ V/m² where it is small."]}, "run_times": {"this_property": ["r²SCAN single point with electric field gradients (6 atoms, 2,420 k-points): 11 s on 16 vCPUs (AMD EPYC).", "r²SCAN single point with electric field gradients (6 atoms, 1,152 k-points): 25 s on 4 vCPUs (AMD EPYC).", "Together these used 4.6 vCPU-minutes."]}}